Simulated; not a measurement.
{"formula": "Ag8SnSe6", "space_group": "Pmn2_1", "property": "the gap's shift by zero-point motion and by warming, and its slope", "method": {"name": "the gap with temperature, starting from the crystal as relaxed in r²SCAN", "program": "VASP 6.6.1; our DFT code; the learned potential PET-OMAD", "settings": {"functional": "r2SCAN"}, "run_in": "r²SCAN", "in_general": "Second-order perturbation theory (Allen, Heine and Cardona, non-adiabatic) shifts the ground state's band edges by PBEsol's or r²SCAN's harmonic phonons, corrected for long polar waves. Thermal expansion comes from a learned potential, which relaxes the crystal itself, and its effect from the ground state's method. Anharmonicity, spin–orbit coupling and excitons are omitted. PBE's zero-point shifts mostly lie within 25% of measured ones (Miglio and others, 2020), and slopes are usually too gentle. A run that names no functional takes r²SCAN where the tool allows that for the crystal, and otherwise PBEsol. In our tests on 15 crystals, r²SCAN's zero-point shifts were 40% over measured ones at the median. PBEsol's shifts are ABINIT's or Quantum ESPRESSO 7.5's, with our own pseudopotentials. r²SCAN's are VASP's, from displaced supercells. Our scripts join the sums and work out α, the expansion, supercells' force constants and, outside ABINIT, the longest waves."}, "values": {"zero-point_shift_of_the_gap_with_r²SCAN's_phonons_in_meV": null, "shift_of_the_gap_at_300_K_from_the_static_crystal's_with_r²SCAN's_phonons_in_meV": null, "change_of_the_gap_with_temperature_near_300_K_with_r²SCAN's_phonons_in_meV/K": null, "change_of_the_gap_with_temperature_near_300_K_at_a_fixed_lattice_with_r²SCAN's_phonons_in_meV/K": -0.079, "zero-point_shift_of_the_gap_at_a_fixed_lattice_with_r²SCAN's_phonons_in_meV": -40, "shift_of_the_gap_at_300_K_at_a_fixed_lattice_with_r²SCAN's_phonons_in_meV": -52, "band_gap_at_300_K_with_r²SCAN's_phonons_in_eV": null, "Fröhlich_coupling_α_of_the_more_strongly_coupled_carrier_with_r²SCAN's_phonons": 1.9}, "structure": {"cell": {"a": 8.057, "b": 7.843, "c": 11.028}, "sites": [["Ag", "2a", 0, 0.1224, 0], ["Ag", "2a", 0, 0.2096, 0.4288], ["Ag", "4b", 0.2181, 0.6663, 0.0978], ["Ag", "4b", 0.212, 0.612, 0.8244], ["Ag", "4b", 0.1921, 0.0338, 0.2226], ["Sn", "2a", 0, 0.7486, 0.475], ["Se", "2a", 0, 0.3128, 0.2031], ["Se", "2a", 0, 0.5007, 0.6225], ["Se", "2a", 0, 0.7915, 0.9561], ["Se", "2a", 0, 1.0051, 0.613], ["Se", "4b", 0.2405, 0.2538, 0.8479]], "relaxed_in": "r²SCAN", "starting_structure": "a measured one from the Crystallography Open Database"}, "notes_on_the_results": {"notes": ["The gap with temperature, by the non-adiabatic theory of Allen, Heine and Cardona in VASP, with r²SCAN's electrons and harmonic phonons in the ground state's own cell. Relaxed again in this calculation, the atoms move by up to 0.02 Å. Between the ground state's band edges this calculation has a gap of 0.36 eV.", "At a fixed lattice, zero-point motion moves the valence edge (at Γ) by +28 meV and the conduction edge (at Γ) by −12, and so the gap by −40. At 300 K these are +76, +24 and −52 meV.", "For comparison, the long-range field of polar phonons alone would bind a hole by 19 meV (α = 1.9, with ⟨√m⟩² = 1.1 electron masses), and an electron by 5 meV (α = 0.52, with ⟨√m⟩² = 0.081 electron masses). That is Fröhlich's αħω, with ε∞ = 10.0, ε₀ = 19.0 and a mean polar phonon of 10 meV. The Born charges and ε∞ are by perturbation theory in our DFT code, with r²SCAN.", "The phonons' mean energy is 13 meV. The atoms' root mean square displacements along one axis at 0 and 300 K are, in pm: Se 4.8 and 14.5; Ag 5.7 and 20.2; Sn 4.0 and 11.9.", "The thermal expansion is left out, since in the learned potential PET-OMAD, which relaxes the structure in place of DFT, some modes change so steeply with strain that the approximation fails by 300 K, as it does near a soft mode or in a very anharmonic crystal. Taken at face value it gives a mean linear coefficient of 2.0 × 10⁻⁶/K.", "Without the expansion there are no totals. At a fixed lattice, the gap changes by −0.079 meV/K near 300 K.", "The phonons were calculated in one supercell, of 60 atoms and with one wave vector for its electrons, and interpolated to a mesh of 10×10×8, with a correction for longer polar waves. Halving that mesh moves the shifts at 0 and 300 K by 16 and 6 meV, and the slope by 0.04 meV/K. The sum's broadening, of 20 meV, makes the polar phonons' part of the slope a tenth or two too steep. The interpolation has the atoms' dipoles but not their quadrupoles, which overstates the piezoelectric coupling to sound, and can steepen the gap's fall by a few hundredths of a meV/K. The gap is narrower than any on which the supercell's one wave vector has been tested, so that may screen the vibrations wrongly. Ag moves so far that anharmonicity, which is left out, probably matters at 300 K."]}, "run_times": {"this_calculation": ["Our DFT code, r²SCAN DFPT permittivity and Born charges with their ground state (30 atoms, 72 k-points, further k-points of its own for the field's response): 7.5 min on 16 vCPUs (AMD EPYC).", "The learned potential PET-OMAD, relaxation, and quasi-harmonic phonons in supercells (30-atom unit cell): 7.1 min on 4 vCPUs (Intel Xeon)."]}}